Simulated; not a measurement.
{"formula": "La4PtIn12", "space_group": "Im-3m", "property": "electric field gradients and quadrupole couplings", "method": {"name": "r²SCAN", "program": "dft", "known_error": "In our tests on 74 crystals, 83 quadrupole couplings of various elements lay typically 10% from the measured ones, and within 25% four times in five, though small ones can be far off."}, "notes": ["The gradients are for atoms at rest. Vzz is the tensor's principal value of largest size. A coupling is the size of eQVzz/h, for the isotope's tabulated quadrupole moment Q (Stone, IAEA, INDC(NDS)-0833, 2021). A site's number counts its element's sites in the structure's order.", "Spin–orbit coupling is left out, which can move the gradients at and beside Pt and In. In our tests it moved some heavy elements' by next to nothing, and Bi's in Bi₂Se₃ by over half."], "caution": "Some of these results are doubtful; see the notes after them.", "structure": {"cell": {"a": 9.592}, "sites": [["La", "8c", 0.25, 0.25, 0.25], ["Pt", "2a", 0, 0, 0], ["In", "12d", 0.25, 0, 0.5], ["In", "12e", 0.2852, 0, 0]], "relaxed_in": "r²SCAN", "starting_structure": "a calculated one from the Alexandria database"}, "values": {"sites": {"La": {"Vzz_1e21_V_per_m2": 6.56, "asymmetry": 0.0, "isotope": "139La", "quadrupole_coupling_size_MHz": 32.7, "highest_NQR_line_MHz": 7.0}, "Pt": {"Vzz_1e21_V_per_m2": 0.0}, "In1": {"Vzz_1e21_V_per_m2": 11.0, "asymmetry": 0.0, "Vzz_axis": "along ⟨100⟩", "isotope": "115In", "quadrupole_coupling_size_MHz": 205, "highest_NQR_line_MHz": 34.2}, "In2": {"Vzz_1e21_V_per_m2": -2.41, "asymmetry": 0.0, "Vzz_axis": "along ⟨100⟩ (towards a neighbouring Pt)", "isotope": "115In", "quadrupole_coupling_size_MHz": 45.0, "highest_NQR_line_MHz": 7.51}}}, "ground_state": {"method": "r²SCAN", "program": "dft", "energy_above_hull_meV_per_atom": 3, "magnetic_order": "none"}, "notes_on_the_results": {"notes": ["By Löwdin's projections, In1's p orbital along the axis of Vzz holds 0.56 electrons, and the two across it 0.71 each on average; In2's p orbital along the axis of Vzz holds 0.68 electrons, and the two across it 0.67 each on average. These counts move charge from anions to cations, so they compare only between sites with like neighbours, and to about 0.03 electron. In our tests an imbalance of under 0.2 electron followed the gradient poorly.", "At La, a coarser mesh of k-points may change the gradient by up to a quarter, or by 0.04 × 10²¹ V/m² where it is small."]}, "run_times": {"this_property": ["r²SCAN single point with electric field gradients (17 atoms, 8×8×8 k-mesh): 11 s on 16 vCPUs (AMD EPYC).", "r²SCAN single point with electric field gradients (17 atoms, 6×6×6 k-mesh): 28 s on 4 vCPUs (AMD EPYC).", "r²SCAN single point (17 atoms, 6×6×6 k-mesh): 40 s on 4 vCPUs (AMD EPYC).", "Together these used 7.5 vCPU-minutes."]}}